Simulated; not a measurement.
{"formula": "C3H7KN8O4", "space_group": "P-1", "property": "one free layer's structure and bands, and the energy to peel it off the crystal", "method": {"name": "r²SCAN+rVV10, with HSE06 for the gap that is marked so", "program": "dft", "known_error": "In our tests its exfoliation energies lay within the wide scatter of measurements for three crystals and 35% under the one measurement for a fourth, the gaps of 11 monolayers were on average a fifth narrower than tunnelling spectra give on a substrate (which itself narrows them), and the ionisation energies of three dichalcogenides were within 0.15 eV of the usual values on a substrate, so that with the narrow gaps their affinities came out 0.4 to 0.6 eV too large, while wide-gap BN's ionisation energy was 1.5 eV too small. Those tests were all without HSE06."}, "notes": ["Energies are for each Å² that the layer has in the crystal.", "The layers touch through hydrogen atoms and may be held by hydrogen bonds, which hold none of the crystals in our tests.", "Here k is in the reciprocal vectors of the layer's cell.", "The layer's values leave out spin–orbit coupling.", "The shortest contact between the crystal's layers is O–H.", "The layer was relaxed with about 14 Å of vacuum between its images, keeping its symmetry, and wasn't tested for distortions or unstable vibrations.", "The space group and the ground state are the bulk crystal's, as are the sizes of the errors in the later notes, though their warnings about the method hold for the layer too.", "The remaining notes are on the crystal's structure and ground state.", "The gap in r²SCAN+rVV10 is typically 20 to 30% too narrow, by our tests."], "caution": "Some of these results are doubtful; see the notes after them.", "values": {"exfoliation_energy_meV_per_Å2": null, "layer_band_gap_eV": null, "layer_spacing_in_the_crystal_Å": 5.98, "shortest_contact_between_layers_Å": 1.75}, "structure": {"free_layer": {"layer_group_in_its_standard_setting": "p-1", "cell": {"a": 7.993, "b": 9.584, "gamma": 103.13}, "columns": ["element", "x", "y", "height_Å"], "atoms": [["K", 0.8314, 0.789, -0.026], ["K", 0.1686, 0.211, 0.026], ["C", 0.0197, 0.5112, -1.608], ["C", 0.5871, 0.2846, -1.597], ["C", 0.864, 0.4004, -1.569], ["C", 0.136, 0.5996, 1.569], ["C", 0.4129, 0.7154, 1.597], ["C", 0.9803, 0.4888, 1.608], ["O", 0.2689, 0.835, -2.026], ["O", 0.0177, 0.9882, -1.803], ["O", 0.4301, 0.2606, -1.646], ["O", 0.6081, 0.8993, -1.601], ["O", 0.3919, 0.1007, 1.601], ["O", 0.5699, 0.7395, 1.646], ["O", 0.9823, 0.0118, 1.803], ["O", 0.7311, 0.165, 2.026], ["N", 0.0303, 0.6488, -1.936], ["N", 0.1983, 0.7029, -1.81], ["N", 0.6472, 0.5472, -1.744], ["N", 0.7002, 0.4182, -1.722], ["N", 0.2862, 0.6072, -1.433], ["N", 0.8643, 0.2647, -1.403], ["N", 0.6948, 0.1955, -1.396], ["N", 0.1718, 0.4838, -1.3], ["N", 0.8282, 0.5162, 1.3], ["N", 0.3052, 0.8045, 1.396], ["N", 0.1357, 0.7353, 1.403], ["N", 0.7138, 0.3928, 1.433], ["N", 0.2998, 0.5818, 1.722], ["N", 0.3528, 0.4528, 1.744], ["N", 0.8017, 0.2971, 1.81], ["N", 0.9697, 0.3512, 1.936], ["H", 0.6387, 0.5763, -2.716], ["H", 0.6619, 0.8875, -2.442], ["H", 0.0284, 0.0678, -2.406], ["H", 0.1102, 0.9402, -2.031], ["H", 0.4824, 0.8694, -1.759], ["H", 0.5241, 0.5261, -1.391], ["H", 0.6605, 0.0851, -1.361], ["H", 0.3395, 0.9149, 1.361], ["H", 0.4759, 0.4739, 1.391], ["H", 0.5176, 0.1306, 1.759], ["H", 0.8898, 0.0598, 2.031], ["H", 0.9716, 0.9322, 2.406], ["H", 0.3381, 0.1125, 2.442], ["H", 0.3613, 0.4237, 2.716]], "relaxed_in": "r²SCAN+rVV10"}, "bulk_crystal": {"cell": {"a": 6.381, "b": 8.291, "c": 9.517, "alpha": 101.2, "beta": 108.54, "gamma": 93.87}, "sites": [["K", "2i", 0.2129, 0.1562, 0.2019], ["C", "2i", 0.1224, 0.5865, 0.3543], ["C", "2i", 0.2122, 0.8577, 0.4579], ["C", "2i", 0.2968, 0.0158, 0.5647], ["O", "2i", 0.1021, 0.4347, 0.3393], ["O", "2i", 0.2317, 0.9378, 0.9435], ["O", "2i", 0.2556, 0.3925, 0.0374], ["O", "2i", 0.4528, 0.7181, 0.1036], ["N", "2i", 0.0626, 0.6798, 0.2493], ["N", "2i", 0.1127, 0.8462, 0.3119], ["N", "2i", 0.2215, 0.7042, 0.4898], ["N", "2i", 0.3251, 0.666, 0.6302], ["N", "2i", 0.289, 0.1585, 0.5183], ["N", "2i", 0.3943, 0.0391, 0.7157], ["N", "2i", 0.3838, 0.2785, 0.6425], ["N", "2i", 0.4449, 0.2037, 0.7572], ["H", "2i", 0.037, 0.3608, 0.8638], ["H", "2i", 0.201, 0.6471, 0.6745], ["H", "2i", 0.3017, 0.9596, 0.8708], ["H", "2i", 0.3151, 0.8582, 0.9936], ["H", "2i", 0.3137, 0.5106, 0.0771], ["H", "2i", 0.3738, 0.5519, 0.6059], ["H", "2i", 0.3645, 0.3489, 0.992]], "relaxed_in": "r²SCAN+rVV10", "starting_structure": "a calculated one from the Materials Cloud three-dimensional crystals database, as copied in the data set Massive Atomic Diversity"}}, "ground_state": {"method": "r²SCAN+rVV10", "program": "dft", "energy_above_hull_meV_per_atom": 278, "magnetic_order": "none"}, "notes_on_the_results": {"notes": ["The state of the free layer is in doubt, since its cell was still changing at our limit on its steps. So the relaxed layer's figures are unreliable, and none is given as a value. Its structure is given as its runs left it.", "The layer's gap comes out indirect, with its valence top at k = (0.5, −0.5) and its conduction bottom at k = (0, 0.5), but by under 0.1 eV, too little for the method to settle.", "In HSE06, by the DFT code, at the same positions and without spin–orbit coupling, the layer's gap is 4.43 eV, direct or nearly so. The crystal's gap in HSE06 is 4.29 eV."]}, "run_times": {"this_property": ["r²SCAN+rVV10 single point, 17 runs (46 atoms): from 9 s to 15 s (both of those: 45 k-points) on 16 vCPUs (AMD EPYC), summing to 3.4 min.", "r²SCAN+rVV10 relaxation in a fixed cell, 16 runs (46 atoms): from 23 s (9 k-points, cell with vacuum, 8 steps) to 59 s (45 k-points, 23 steps) on 16 vCPUs (AMD EPYC), summing to 10 min.", "r²SCAN+rVV10 single point with band energies, 2 runs (46 atoms, 9 k-points, cell with vacuum): 42 s (bands at 59 k-points) and 49 s (bands at 70 k-points) on 16 vCPUs (AMD EPYC).", "HSE06 single point with band energies (46 atoms, 4 k-points, bands at 3 k-points, cell with vacuum): 31 s on 32 vCPUs (AMD EPYC).", "HSE06 single point with band energies (46 atoms, 12 k-points, bands at 2 k-points): 22 s on 16 vCPUs (AMD EPYC).", "Together these used 4.4 vCPU-hours."]}}